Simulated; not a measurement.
{"fragment": "cyclo[CH2CH2CH2CHCH]", "formula": "C5H8", "face": "Al₃Ti(110)", "about": "Part of a network of reactions for the thermal atomic layer deposition of Al3Ti on itself. The slab was cut from the crystal at rev-vdW-DF2's lattice (a = 3.833, c = 8.610 Å), and is 8.1 Å thick, with its lowest 57% of atoms held and Al outermost. In rev-vdW-DF2 it had the lowest surface energy of 23 endings of 9 low-index faces that aren't polar, each in its smallest cell, at chemical potentials midway between those of the film's equilibria with its two neighbouring solids. In rev-vdW-DF2's tests of this slab with Cl, CO and an adatom, a finer k-mesh than the energies' moved an energy of adsorption by up to 0.03 eV (1.9%), a wider cell (where the site was the same) by 0.007 eV (0.5%), and more held layers by 0.07 eV (4.5%), where the percentages are of those energies' mean size.", "method": "Plane-wave PAW DFT. rev-vdW-DF2 made the structures and vibrations, from starts that learned potentials proposed, and r²SCAN+rVV10, optB88-vdW and RPBE are single points on those structures. optB88-vdW is close kin to rev-vdW-DF2, so their agreement shows little, and RPBE has no dispersion, so it binds large fragments too weakly. A star marks what is adsorbed. Each fragment is alone in its cell on a clean face, where a film that grows is crowded and rough. Energies are electronic, with no zero-point energy unless they say so. The slab is Al66Ti18, with its lowest 48 atoms held, in a cell of 1.40 nm² by 25 Å, with a dipole correction. Its k-mesh is 2×2 shifted for structures and 3×3 shifted for energies, which are extrapolated from a Gaussian smearing of 0.2 eV. Each energy had a search for lower electronic states. rev-vdW-DF2's also tested for a magnet, and the other methods have spin only where it found one. Free molecules and solids were relaxed in rev-vdW-DF2 too, in cells and meshes of their own, and each method has one cutoff for them and the slab. Atoms count as bonded within 1.22 times the sum of their covalent radii plus 0.1 Å, and hollows of different stacking aren't told apart. Wavenumbers are with the slab held still, so by the reduced mass the stretch of a bond to one of its atoms is too low, by up to about half where that atom is much the lighter.", "search": "The learned potential PET-MAD relaxed 112 starts, which were made by docking it at random sites. It then tried 96 changes to the lowest. Another learned potential relaxed 144 more starts. DFT relaxed 5 of the proposed structures.", "known_errors": ["Against 9 binding energies of H, O and small molecules on Ru, Rh and Ir, derived from measurements, the mean absolute error was 0.33 eV (29% of the mean size) in rev-vdW-DF2, 0.49 (43%) in r²SCAN+rVV10, 0.33 (29%) in optB88-vdW and 0.29 (25%) in RPBE. In rev-vdW-DF2, all of them were too strong. RPBE's error is mostly that of NH₃ and two alkanes, which it binds too weakly or not at all. In rev-vdW-DF2, 7 differences between them of over 0.2 eV (0.61 on average) were 25% off, and 100% had the right sign. So rev-vdW-DF2 missed our pass mark (0.2 eV and 25%, with differences under 50% off and 85% right in sign). Trends between faces are barely tested. No measured case had a halogen, a precursor or a large ligand, or was on Mo or a compound.", "A random 75 early fragments were searched again, about three times as hard and from another seed. In rev-vdW-DF2 that found a state over 0.1 eV lower (3% of a mean formation energy) in 6 of them, by at most 0.8 eV. The larger ones among them had had about 50 to 65 starts on PET-MAD, where later ones have 112."], "adsorption_energy_eV": {"reaction": "cyclo[CH2CH2CH2CHCH](g) → cyclo[CH2CH2CH2CHCH]*", "rev-vdW-DF2": -0.53, "r²SCAN+rVV10": -0.56, "optB88-vdW": -0.59, "RPBE": 0.14, "range": "0.73 eV, 160% of their mean size (0.06 eV without RPBE)", "signs": "differ, but only by RPBE's"}, "formation_energy_eV": {"reaction": "5 CH4(g) → cyclo[CH2CH2CH2CHCH]* + 6 H2(g)", "rev-vdW-DF2": 4.27, "r²SCAN+rVV10": 4.87, "optB88-vdW": 4.22, "RPBE": 5.51, "range": "1.29 eV, 27% of their mean size (0.65 eV without RPBE)", "signs": "agree"}, "desorption": {"about": "Whole, by detailed balance with an ideal gas, assuming that every collision sticks with no barrier, on 15 sites a nm². It may react sooner. The adsorbate's atoms vibrate harmonically on a rigid slab, with imaginary modes and those under 50 cm⁻¹ raised to that, which understates the entropy of what is loosely bound.", "°C": [200, 300, 400], "rev-vdW-DF2_zero_point_change_on_adsorbing_eV": 0.01, "free_energy_of_adsorption_at_10_Pa_eV": {"rev-vdW-DF2": [0.66, 0.89, 1.13], "r²SCAN+rVV10": [0.64, 0.87, 1.1], "optB88-vdW": [0.61, 0.84, 1.08]}, "log10_rate_constant_per_s": {"rev-vdW-DF2": [11.0, 11.8, 12.3], "r²SCAN+rVV10": [10.8, 11.6, 12.2], "optB88-vdW": [10.5, 11.4, 12.0], "range": [0.5, 0.4, 0.3]}, "unbound_at_this_structure_or_too_weakly_bound_for_a_rate_in": ["RPBE"]}, "in_rev-vdW-DF2": {"bonded": "no bond to the slab", "bonds_to_the_slab_Å": "none, and the nearest contact is 2.71 Å", "own_bonds_Å": {"C1–C3": 1.35, "C3–C5": 1.5, "C5–C8": 1.55, "C1–C11": 1.5, "C8–C11": 1.55}, "bader_charge_e": -0.07, "bader_charges_e": {"C1": -0.12, "C3": -0.12, "C5": 0.03, "C8": 0.03, "C11": 0.03}, "work_function_eV": {"clean": 4.3, "with_it": 3.82}, "largest_move_of_a_slab_atom_Å": 0.07, "wavenumbers_cm-1": "38 48 56 72 109 115 142 353 628 706 766 771 860 882 884 933 958 1017 1019 1091 1113 1183 1199 1247 1267 1283 1337 1415 1419 1440 1568 2905 2910 2912 2936 2936 3003 3063 3087", "poses_and_their_eV_above_it_on_the_structures_mesh": [["no bond to the slab", 0.0], ["C to 1 Al (×2)", 0.09]], "structure_Å": "C1 0.00 0.00 2.76; H2 -0.96 -0.46 2.52; C3 0.24 1.33 2.75; H4 -0.50 2.10 2.51; C5 1.63 1.66 3.23; H6 1.56 2.21 4.19; H7 2.17 2.32 2.54; C8 2.30 0.27 3.40; H9 3.06 0.13 2.61; H10 2.84 0.18 4.35; C11 1.18 -0.79 3.24; H12 0.93 -1.28 4.20; H13 1.45 -1.60 2.54"}, "run_times": ["a search for a fragment's poses with the learned potential PET-MAD (97 atoms): 641 s on 16 vCPUs (AMD EPYC).", "relaxations with a learned potential, and not DFT (97 atoms): 28 s on one shared H100.", "rev-vdW-DF2 relaxation of a slab, 6 runs (84 to 97 atoms): 22 to 242 s each on 16 vCPUs (AMD EPYC, Intel Xeon).", "rev-vdW-DF2 single point on a slab, with a search for lower electronic states, 3 runs (84 to 97 atoms): 16 to 351 s each on 16 vCPUs (AMD EPYC, Intel Xeon).", "r²SCAN+rVV10 single point on a slab, with a search for lower electronic states, 2 runs (84 to 97 atoms): 87 to 179 s each on 16 vCPUs (AMD EPYC, Intel Xeon).", "optB88-vdW single point on a slab, with a search for lower electronic states, 2 runs (84 to 97 atoms): 23 to 41 s each on 16 vCPUs (AMD EPYC).", "RPBE single point on a slab, with a search for lower electronic states, 2 runs (84 to 97 atoms): 21 to 49 s each on 16 vCPUs (AMD EPYC, Intel Xeon).", "rev-vdW-DF2 force constants of an adsorbate by finite differences in the DFT code, 3 runs (97 atoms): 256 to 887 s each on 16 vCPUs (AMD EPYC, Intel Xeon)."]}